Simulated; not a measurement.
{"formula": "Sr2InBi4", "space_group": "P-4m2", "property": "orbital make-up of the electronic states", "method": {"name": "r²SCAN+rVV10, with Löwdin's projections of the states", "program": "our DFT code", "known_error": "In our tests on 61 crystals, our DFT code and VASP agreed within 0.05 eV on a centre and 1 point on a share nine times in ten, but another choice of orbitals often changes a share by 10 to 60% of itself, and typically moves a centre by 0.1 eV, or by 0.3 for an early metal's d and 0.7 for a metal's p."}, "notes": ["Our DFT code projects the states on free atoms' orbitals, made orthogonal by Löwdin's method, and our own script averages over energy, so counts and shares are approximate.", "A shell's centre is the mean energy of the middle 80% of its filled states, over all its element's atoms, and its marks are the means around their 10% and 90% points. Its count includes its share of the bonds, so a formally empty shell has one too.", "Energies are from the Fermi level, and states are counted down to −17 eV. A shell may have gaps between its marks, so its centre is a mean and needn't be a level. Weight in a distant band can pull a mark far out, and the centre too.", "Densities of states are of both spins, and are converged to about 5%, except beside narrow peaks and in dips. Those at the Fermi level are averaged over about 0.1 eV, so beside a steep edge they take in its tail.", "The rest of the states lies in shells that aren't named, such as most elements' outer s, or in no orbital, as between the atoms. Most metals' empty p shells aren't projected on, so their neighbours' counts and shares take in part of that weight.", "The empty d shell of Sr is projected on for the shares, and not for the counts.", "The d shell of Sr is wide enough to take in part of the neighbours' states, so its weight at the Fermi level can be too high.", "These states are calculated without spin–orbit coupling, which would split Bi 6p and In 5p."], "caution": "The crystal's structure or ground state is in some doubt; see the notes after the results.", "values": {"filled_shells": {"In 5s": {"electrons_per_atom": 1.2, "centre_eV": -5.54, "lower_mark_eV": -10.0, "upper_mark_eV": -3.8}, "In 5p": {"electrons_per_atom": 1.9, "centre_eV": null, "lower_mark_eV": null, "upper_mark_eV": -0.9}, "Bi 6s": {"electrons_per_atom": 1.8, "centre_eV": -10.43, "lower_mark_eV": -11.7, "upper_mark_eV": -7.1}, "Bi 6p": {"electrons_per_atom": 3.8, "centre_eV": -1.8, "lower_mark_eV": -4.4, "upper_mark_eV": -0.4}}, "states_at_the_fermi_level_per_eV_per_atom": 0.62, "mean_states_per_eV_per_atom_in_ranges_from_the_fermi_level": {"−1.5 to 0 eV": 0.79, "−0.3 to 0 eV": 0.61, "0 to 0.3 eV": 0.38, "0 to 1.5 eV": 0.24}, "shares_at_the_fermi_level_percent": {"Bi 6p": 77, "Sr 4d": 18, "Bi 6s": 2, "In 5p": 1, "the rest": 2}, "states_at_the_fermi_level_per_eV_per_atom_of_its_element": {"Sr 4d": 0.39, "In 5s": 0.007, "In 5p": 0.061, "Bi 6s": 0.017, "Bi 6p": 0.84}}, "structure": {"cell": {"a": 4.54, "c": 11.791}, "sites": [["Sr", "2g", 0, 0.5, 0.2605], ["In", "1a", 0, 0, 0], ["Bi", "1c", 0.5, 0.5, 0.5], ["Bi", "1d", 0, 0, 0.5], ["Bi", "2g", 0, 0.5, 0.8423]], "relaxed_in": "r²SCAN+rVV10", "starting_structure": "a calculated one from the Alexandria database"}, "ground_state": {"method": "r²SCAN+rVV10", "program": "our DFT code", "energy_above_hull_meV_per_atom": 67, "magnetic_order": "none"}, "notes_on_the_results": {"notes": ["Part of In 5p lies far down, among the s bands, which pull its lower mark down to −10.4 eV, and can pull its centre too, which comes out at −3.33 eV, so neither is given as a value.", "Within 1.5 eV of the Fermi level the density of states, per eV and atom and averaged over about 0.1 eV, is highest (1.08) at −1.20 eV. It stays above half of that from −2.48 to +0.08 eV, which reaches beyond those 1.5 eV. Within 1.5 eV of the Fermi level it is lowest (0.13) at +0.95 eV.", "The remaining notes are on the crystal's structure and ground state.", "Spin–orbit coupling takes the ground state's density of states at the Fermi level from 0.62 to 0.42 per eV per atom. So large a change may come from a sharp peak, and is then unreliable."]}, "run_times": {"this_property": ["Our DFT code, r²SCAN+rVV10 single point with density of states, 2 runs (7 atoms, 192 k-points, 1,350-point k-mesh for the density of states): 15 to 16 s each on 16 vCPUs (AMD EPYC).", "Of these, the runs added for the analysis of the shells (methods run: r²SCAN+rVV10) used 4.3 vCPU-minutes.", "Of these, the runs added for the analysis of the Fermi level (methods run: r²SCAN+rVV10) used 4.0 vCPU-minutes.", "A calculation may also rest on runs that weren't added for it."]}}